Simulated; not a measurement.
{"formula": "C12H8Cl4N2", "space_group": "C2/c", "property": "spin–orbit splittings at the band edges", "method": {"name": "r²SCAN with spin–orbit coupling", "program": "dft", "known_error": "In our tests on 11 semiconductors with no atom heavier than tellurium, r²SCAN's split-off energies were typically 5% under the measured ones (in Carrier and Wei, arXiv:cond-mat/0403409), while its gaps are usually too narrow, and its spin splittings have had only one test against measurement (Sakano et al., arXiv:1205.3005)."}, "notes": ["The bands, and so the gap, were made self-consistent with spin–orbit coupling, with no atom moved.", "The crystal has an inversion, which with time reversal keeps every level twofold, so no band's spins are split.", "Coordinates of k are in the reciprocal axes of the conventional cell.", "The remaining notes are on the crystal's structure and ground state.", "In a crystal of molecules, the gap in r²SCAN+rVV10 was typically 35 to 45% narrower than by G₀W₀ in our tests."], "values": {"r²SCAN_gap_without_the_coupling_eV": 3.04, "r²SCAN_gap_with_the_coupling_eV": 3.04, "valence_top_at": "zone-boundary point k = (1, 0, 0)", "conduction_bottom_at": "near k = (1, 0.44, 0)", "valence_spin_splitting_meV": 0, "valence_spin_splitting_coefficient_α_eV_Å": 0, "conduction_spin_splitting_meV": 0, "conduction_spin_splitting_coefficient_α_eV_Å": 0}, "structure": {"cell": {"a": 23.929, "b": 3.803, "c": 17.323, "beta": 131.24}, "sites": [["C", "8f", 0.0352, 0.2063, 0.2598], ["C", "8f", 0.0368, 0.3431, 0.1862], ["C", "8f", 0.1011, 0.3608, 0.2017], ["C", "8f", 0.1041, 0.0919, 0.3511], ["C", "8f", 0.1688, 0.1032, 0.3668], ["C", "8f", 0.1693, 0.2385, 0.2922], ["H", "8f", 0.0136, 0.4481, 0.3844], ["H", "8f", 0.2202, 0.0044, 0.438], ["H", "8f", 0.2192, 0.2781, 0.6198], ["H", "8f", 0.236, 0.4199, 0.2661], ["N", "8f", 0.233, 0.2382, 0.3063], ["Cl", "8f", 0.0983, 0.4528, 0.6077], ["Cl", "8f", 0.1139, 0.077, 0.9533]], "relaxed_in": "r²SCAN+rVV10", "starting_structure": "a measured one from the Crystallography Open Database"}, "ground_state": {"method": "r²SCAN+rVV10", "program": "dft", "energy_above_hull_meV_per_atom": 255, "magnetic_order": "none"}, "notes_on_the_results": {"notes": ["Without the coupling, neither edge is a threefold level that lies clear of the other bands, so no split-off energy is given."]}, "run_times": {"this_property": ["r²SCAN single point, 2 runs (52 atoms): 8 s (24 k-points) and 15 s (80 k-points) on 16 vCPUs (AMD EPYC).", "r²SCAN single point with band energies, 2 runs (52 atoms, 24 k-points): 10 s (bands at 13 k-points) and 13 s (bands at 35 k-points) on 16 vCPUs (AMD EPYC).", "r²SCAN+SOC single point with band energies (52 atoms, 24 k-points, with a search for the band edges over many further k-points): 25 s on 16 vCPUs (AMD EPYC).", "Together these used 19 vCPU-minutes."]}}